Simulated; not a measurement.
{"formula": "K4Ge2O[B4O8(OH)]2", "space_group": "C2/c", "property": "effective masses", "method": {"name": "r²SCAN without spin–orbit coupling or phonons, as the bare bands' conductivity masses, averaged over each edge's carriers at 300 K", "program": "The DFT code and BoltzTraP2 26.3.1", "known_error": "We have no test on bands as narrow as its holes', whose masses depend strongly on the functional, and whose real carriers often hop as small polarons, while in our tests the electrons' masses of 12 semiconductors were 8% off HSE06's."}, "notes": ["A carrier's mass is the harmonic mean over directions.", "The distance to the next band is the least at one k-point, among the states within 0.1 eV of the edge.", "A density-of-states mass gives the effective density of states at 300 K, and can lie under the conductivity mass where a band isn't parabolic.", "Values are capped at 50 mₑ. A heavier mass is only rough, and the interpolation's noise can make it far too light.", "Coordinates of k are in the reciprocal axes of the conventional cell.", "The remaining notes are on the crystal's structure and ground state.", "The gap in r²SCAN is typically 20 to 30% too narrow, by our tests."], "values": {"electron_mass_mₑ": 0.79, "electron_masses_by_direction_mₑ": {"at 7° from a": 0.77, "at 7° from the normal to the ab plane": 0.8, "along b": 0.81}, "electron_density_of_states_mass_mₑ": 0.76, "effective_density_of_conduction_states_at_300_K_per_cm3": 1.7e+19, "conduction_bottom_at": "Γ", "distance_to_the_next_conduction_band_eV": 0.05, "hole_mass_mₑ": 23, "hole_masses_by_direction_mₑ": {"along a": 10, "along b": 35, "along c": "over 50"}, "hole_density_of_states_mass_mₑ": 15, "effective_density_of_valence_states_at_300_K_per_cm3": 1.5e+21, "valence_top_at": "zone-boundary point k = (0.5, 0.5, 0)", "distance_to_the_next_valence_band_eV": 0.0}, "structure": {"cell": {"a": 12.112, "b": 6.809, "c": 19.9, "beta": 92.91}, "sites": [["K", "8f", 0.1338, 0.0884, 0.4867], ["K", "8f", 0.1394, 0.3285, 0.2978], ["Ge", "8f", 0.0233, 0.1427, 0.6746], ["H", "8f", 0.1015, 0.4314, 0.9264], ["B", "8f", 0.1072, 0.2016, 0.1143], ["B", "8f", 0.1183, 0.4575, 0.0271], ["B", "8f", 0.1505, 0.4707, 0.6461], ["B", "8f", 0.2042, 0.2248, 0.8502], ["O", "4e", 0, 0.9836, 0.25], ["O", "8f", 0.0296, 0.0362, 0.113], ["O", "8f", 0.0776, 0.3645, 0.1563], ["O", "8f", 0.0944, 0.2859, 0.8496], ["O", "8f", 0.1086, 0.2639, 0.0416], ["O", "8f", 0.1169, 0.473, 0.462], ["O", "8f", 0.1318, 0.3055, 0.6913], ["O", "8f", 0.1392, 0.4013, 0.575], ["O", "8f", 0.2199, 0.1314, 0.1361], ["O", "8f", 0.2306, 0.0326, 0.8412]], "relaxed_in": "r²SCAN", "starting_structure": "a calculated one from the Materials Project"}, "ground_state": {"method": "r²SCAN", "program": "dft", "energy_above_hull_meV_per_atom": 0, "magnetic_order": "none"}, "notes_on_the_results": {"notes": ["The valence band comes within 0.02 eV of its top at Γ too.", "Holes, whose edge lies at the zone-boundary point k = (0.5, 0.5, 0): 10.4 mₑ along a, 34.8 along b and 220 along c, with a harmonic mean of 23.3. Their band comes within 0.02 eV of that edge at Γ, where the gap counts as direct. Their density-of-states mass, with all bands and valleys, is 15.4 mₑ. At the edge's own wavevector, the next band lies 0.09 eV lower. Among the states within 0.1 eV of the edge, that vertical distance falls to zero."]}, "run_times": {"this_property": ["r²SCAN single point with band energies, 7 runs (70 atoms, 12 k-points): from 10 s (bands at 1 k-point) to 3.2 min (bands at 320 k-points) on 16 vCPUs (AMD EPYC), summing to 11 min.", "BoltzTraP2, band interpolation and Boltzmann transport (70 atoms, 6 bands, 296 irreducible k-points): 10 s on 4 vCPUs (AMD EPYC).", "Together these used 2.8 vCPU-hours."]}}